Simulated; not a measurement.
{"formula": "SrPdGa", "space_group": "Pbcm", "property": "orbital make-up of the electronic states", "method": {"name": "r²SCAN, with Löwdin's projections of the states", "program": "our DFT code", "known_error": "In our tests on 61 crystals, our DFT code and VASP agreed within 0.05 eV on a centre and 1 point on a share nine times in ten, but another choice of orbitals often changes a share by 10 to 60% of itself, and typically moves a centre by 0.1 eV, or by 0.3 for an early metal's d and 0.7 for a metal's p."}, "notes": ["Our DFT code projects the states on free atoms' orbitals, made orthogonal by Löwdin's method, and our own script averages over energy, so counts and shares are approximate.", "A shell's centre is the mean energy of the middle 80% of its filled states, over all its element's atoms, and its marks are the means around their 10% and 90% points. Its count includes its share of the bonds, so a formally empty shell has one too.", "Energies are from the Fermi level, and states are counted down to −12 eV, or −17 for Ga 4s and Ga 4p. A shell may have gaps between its marks, so its centre is a mean and needn't be a level. Weight in a distant band can pull a mark far out, and the centre too.", "Densities of states are of both spins, and are converged to about 5%, except beside narrow peaks and in dips. Those at the Fermi level are averaged over about 0.1 eV, so beside a steep edge they take in its tail.", "The rest of the states lies in shells that aren't named, such as most elements' outer s, or in no orbital, as between the atoms. Most metals' empty p shells aren't projected on, so their neighbours' counts and shares take in part of that weight.", "The empty d shell of Sr is projected on for the shares, and not for the counts.", "The d shell of Sr is wide enough to take in part of the neighbours' states, so its weight at the Fermi level can be too high."], "values": {"filled_shells": {"Pd 4d": {"electrons_per_atom": 9.4, "centre_eV": -3.33, "lower_mark_eV": -4.3, "upper_mark_eV": -2.4}, "Ga 4s": {"electrons_per_atom": 1.3, "centre_eV": -6.37, "lower_mark_eV": -8.4, "upper_mark_eV": -1.8}, "Ga 4p": {"electrons_per_atom": 2.5, "centre_eV": -2.53, "lower_mark_eV": -5.7, "upper_mark_eV": -0.4}}, "states_at_the_fermi_level_per_eV_per_atom": 0.37, "mean_states_per_eV_per_atom_in_ranges_from_the_fermi_level": {"−1.5 to 0 eV": 0.39, "−0.3 to 0 eV": 0.37, "0 to 0.3 eV": 0.41, "0 to 1.5 eV": 0.57}, "shares_at_the_fermi_level_percent": {"Ga 4p": 35, "Sr 4d": 33, "Pd 4d": 11, "Ga 4s": 5, "the rest": 16}, "states_at_the_fermi_level_per_eV_per_atom_of_its_element": {"Sr 4d": 0.36, "Pd 4d": 0.13, "Ga 4s": 0.06, "Ga 4p": 0.39}}, "structure": {"cell": {"a": 5.932, "b": 7.938, "c": 5.791}, "sites": [["Sr", "4d", 0.1445, 0.0944, 0.25], ["Pd", "4d", 0.3741, 0.4759, 0.25], ["Ga", "4c", 0.6021, 0.25, 0]], "relaxed_in": "r²SCAN", "starting_structure": "a calculated one, made by putting other elements into a structure from the Materials Project or the Crystallography Open Database and relaxing it with the learned potential PET-OMat"}, "ground_state": {"method": "r²SCAN", "program": "our DFT code", "energy_above_hull_meV_per_atom": 51, "magnetic_order": "none"}, "notes_on_the_results": {"notes": ["Within 1.5 eV of the Fermi level the density of states, per eV and atom and averaged over about 0.1 eV, is highest (0.82) at +1.00 eV. Within 1.5 eV of the Fermi level it is lowest (0.35) at −0.80 eV.", "The remaining notes are on the crystal's structure and ground state.", "The crystal lies 51 meV per atom above another structure of this formula, one built by analogy with a form of LaNiGa, in space group P2_1/c."]}, "run_times": {"this_property": ["Our DFT code, r²SCAN single point with density of states, 2 runs (12 atoms, 180 k-points, 1,188-point k-mesh for the density of states): 48 to 85 s each on 16 vCPUs (Intel Xeon).", "Of these, the runs added for the analysis of the shells (methods run: r²SCAN) used 13 vCPU-minutes.", "Of these, the runs added for the analysis of the Fermi level (methods run: r²SCAN) used 23 vCPU-minutes.", "A calculation may also rest on runs that weren't added for it."]}}